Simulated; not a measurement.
{"fragment": "NO", "formula": "NO", "face": "IrSi(011)", "about": "Part of a network of reactions for the thermal atomic layer deposition of IrSi on itself. The slab was cut from the crystal at rev-vdW-DF2's lattice (a = 5.556, b = 3.295, c = 6.265 Å), and is 7.4 Å thick, with its lowest 50% of atoms held and Si outermost. In rev-vdW-DF2 it had the lowest surface energy, by only 1 to 3%, of 38 endings of 9 low-index faces that aren't polar, each in its smallest cell, at chemical potentials midway between those of the film's equilibria with its two neighbouring solids. In rev-vdW-DF2's tests of this slab with Cl, CO and an adatom, a finer k-mesh than the energies' moved an energy of adsorption by up to 0.03 eV (1.6%), and more held layers by 0.07 eV (4.1%), where the percentages are of those energies' mean size.", "method": "Plane-wave PAW DFT. rev-vdW-DF2 made the structures and vibrations, from starts that learned potentials proposed, and r²SCAN+rVV10, optB88-vdW and RPBE are single points on those structures. optB88-vdW is close kin to rev-vdW-DF2, so their agreement shows little, and RPBE has no dispersion, so it binds large fragments too weakly. A star marks what is adsorbed. Each fragment is alone in its cell on a clean face, where a film that grows is crowded and rough. Energies are electronic, with no zero-point energy unless they say so. The slab is Ir48Si48, with its lowest 48 atoms held, in a cell of 1.57 nm² by 22.5 Å, with a dipole correction. Its k-mesh is 2×2 shifted for structures and 2×2 shifted for energies, which are extrapolated from a Gaussian smearing of 0.2 eV. Each energy had a search for lower electronic states. rev-vdW-DF2's also tested for a magnet, and the other methods have spin only where it found one. Free molecules and solids were relaxed in rev-vdW-DF2 too, in cells and meshes of their own, and each method has one cutoff for them and the slab. Atoms count as bonded within 1.22 times the sum of their covalent radii plus 0.1 Å, and hollows of different stacking aren't told apart. Wavenumbers are with the slab held still, so by the reduced mass the stretch of a bond to one of its atoms is too low, by up to about half where that atom is much the lighter.", "search": "The learned potential PET-MAD relaxed 40 starts, which were made by docking it at random sites. It then tried 16 changes to the lowest. Another learned potential relaxed 48 more starts. DFT relaxed 5 of the proposed structures.", "known_errors": ["Against 9 binding energies of H, O and small molecules on Ru, Rh and Ir, derived from measurements, the mean absolute error was 0.33 eV (29% of the mean size) in rev-vdW-DF2, 0.49 (43%) in r²SCAN+rVV10, 0.33 (29%) in optB88-vdW and 0.29 (25%) in RPBE. In rev-vdW-DF2, all of them were too strong. RPBE's error is mostly that of NH₃ and two alkanes, which it binds too weakly or not at all. In rev-vdW-DF2, 7 differences between them of over 0.2 eV (0.61 on average) were 25% off, and 100% had the right sign. So rev-vdW-DF2 missed our pass mark (0.2 eV and 25%, with differences under 50% off and 85% right in sign). Trends between faces are barely tested. No measured case had a halogen, a precursor or a large ligand, or was on Mo or a compound.", "A random 75 early fragments were searched again, about three times as hard and from another seed. In rev-vdW-DF2 that found a state over 0.1 eV lower (3% of a mean formation energy) in 6 of them, by at most 0.8 eV. The larger ones among them had had about 50 to 65 starts on PET-MAD, where later ones have 112."], "adsorption_energy_eV": {"reaction": "NO(g) → NO*", "unpaired_electrons_in_the_gas": 1, "rev-vdW-DF2": -1.6, "r²SCAN+rVV10": -1.49, "optB88-vdW": -1.61, "RPBE": -0.94, "range": "0.67 eV, 48% of their mean size (0.12 eV without RPBE)", "signs": "agree"}, "formation_energy_eV": {"reaction": "NH3(g) + H2O(g) → NO* + 2.5 H2(g)", "rev-vdW-DF2": 2.62, "r²SCAN+rVV10": 2.97, "optB88-vdW": 2.49, "RPBE": 3.15, "range": "0.66 eV, 24% of their mean size (0.48 eV without RPBE)", "signs": "agree"}, "desorption": {"about": "Whole, by detailed balance with an ideal gas, assuming that every collision sticks with no barrier, on 15 sites a nm². It may react sooner. The adsorbate's atoms vibrate harmonically on a rigid slab, with imaginary modes and those under 50 cm⁻¹ raised to that, which understates the entropy of what is loosely bound.", "°C": [200, 300, 400], "rev-vdW-DF2_zero_point_change_on_adsorbing_eV": 0.05, "free_energy_of_adsorption_at_10_Pa_eV": {"rev-vdW-DF2": [-0.33, -0.07, 0.18], "r²SCAN+rVV10": [-0.23, 0.03, 0.29], "optB88-vdW": [-0.34, -0.09, 0.17], "RPBE": [0.32, 0.58, 0.84]}, "log10_rate_constant_per_s": {"rev-vdW-DF2": [0.6, 3.5, 5.5], "r²SCAN+rVV10": [1.8, 4.4, 6.3], "optB88-vdW": [0.5, 3.4, 5.4], "RPBE": [7.6, 9.2, 10.4], "range": [7.1, 5.8, 5.0], "range_without_RPBE": [1.3, 1.0, 0.9]}}, "in_rev-vdW-DF2": {"bonded": "N to 2 Ir; O to 1 Si", "bonds_to_the_slab_Å": {"N1–Ir(s)": [2.0, 2.15], "O2–Si(s)": [1.8]}, "own_bonds_Å": {"N1–O2": 1.37}, "bader_charge_e": -1.09, "bader_charges_e": {"N1": -0.26, "O2": -0.83}, "work_function_eV": {"clean": 4.95, "with_it": 5.1}, "d_band_centre_of_the_bonded_atoms_when_clean_eV": -2.11, "largest_move_of_a_slab_atom_Å": 0.32, "wavenumbers_cm-1": "180 291 394 452 561 855", "poses_and_their_eV_above_it_on_the_structures_mesh": [["N to 2 Ir; O to 1 Si", 0.0], ["N to 1 Ir and 1 Si; O to 1 Si", 0.05], ["N to 1 Ir; O to 1 Si", 0.07], ["N to 2 Ir and 1 Si; O to 1 Si", 0.33]], "structure_Å": "N1 0.00 0.00 0.91; O2 -0.01 -1.26 1.45; Ir(s) 1.05 0.06 -0.79; Ir(s) -1.47 1.01 -0.29; Si(s) 0.76 -2.23 0.15"}, "run_times": ["a search for a fragment's poses with the learned potential PET-MAD (98 atoms): 231 s on 16 vCPUs (AMD EPYC).", "relaxations with a learned potential, and not DFT (98 atoms): 5 s on one shared H100.", "rev-vdW-DF2 relaxation of a slab, 6 runs (96 to 98 atoms): 55 to 327 s each on 16 vCPUs (AMD EPYC, Intel Xeon).", "rev-vdW-DF2 single point on a slab, with a search for lower electronic states, 4 runs (96 to 98 atoms): 24 to 278 s each on 16 vCPUs (AMD EPYC).", "r²SCAN+rVV10 single point on a slab, with a search for lower electronic states, 2 runs (96 to 98 atoms): 117 to 126 s each on 16 vCPUs (AMD EPYC).", "optB88-vdW single point on a slab, with a search for lower electronic states, 2 runs (96 to 98 atoms): 24 to 37 s each on 16 vCPUs (AMD EPYC).", "RPBE single point on a slab, with a search for lower electronic states, 2 runs (96 to 98 atoms): 22 to 32 s each on 16 vCPUs (AMD EPYC).", "rev-vdW-DF2 force constants of an adsorbate by finite differences in the DFT code (98 atoms): 283 s on 16 vCPUs (Intel Xeon)."]}